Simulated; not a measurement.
{"series": "Guests put into the same voids of amorphous WN, in which only the guest changes", "guest": "Ta", "host": "amorphous WN", "what": "One extra Ta atom, put in turn into each cell's roomiest void and the roomiest that lies 4.5 Å or more from that, and the lowest way that was found out of the place in which it comes to rest. That can be the site of a host atom, which it has pushed away. These are single hops, often uphill or with neighbours moving too, and not a path across the film.", "method": "Plane-wave PAW DFT in our DFT code, in neutral cells at the host's own lattice, with a Gaussian smearing of 0.1 eV and no vibrational terms. r²SCAN relaxed the atoms to about 0.025 eV/Å, and ran climbing-image elastic bands to 0.06, at the one k-point (¼, ¼, ¼) and without the program's default test that a top has only one unstable direction. Its energies are single points with a search for lower electronic states, on a shifted 2×2×2 mesh, with a smooth cutoff centred on 510 eV, and are extrapolated to no smearing. PBEsol and RPBE have the same structures, scaled to the host's volume in that functional, with no relaxation or search of their own, so a very low barrier can come out negative. They start from r²SCAN's state, or for a foreign guest from V to Ni afresh, with a moment on it.", "search": "The learned potential PET-MAD-S 1.6 let the guest fall, up to six times, to any lower state that it found within 2 Å or behind a barrier under 0.3 eV. It then pulled it in up to 16 directions until it rested in a well 2 Å or more away, and relaxed up to six of those paths. r²SCAN ran up to four of the lowest. From r²SCAN's start, another learned potential then made bands to up to 32 points around the guest, and r²SCAN ran up to three of the lowest. Where r²SCAN met a lower start, both searches proposed again from there, for up to six rounds in all. r²SCAN's lowest band from the last start that moves the guest 1.8 Å or more is given, with any that ends in a well preferred. In 2 of the voids a like guest's result pointed to a much lower path or site, so its path, or its whole structure with this guest in its place, was tried too, with more rounds from any lower start. ", "definitions": "The solution energy is the cell's with the guest, less the host's and that of an atom of the guest's element. Where the host relaxed to a lower state once the guest was taken out, that state is the reference (host_settled_by_eV). The barrier is the path's top over its start, and the top over the element is the sum of those two. Any settling of the glass along the path counts in its top and end. An element's reference is its crystal, relaxed in each functional: body-centred cubic Ta. A rate is (kT/h) exp(−barrier/kT), with that prefactor assumed, for a guest that is already at the start. It ignores the hop back, and so is no rate of diffusion. Neighbours lie within 0.45 Å of the sum of the two covalent radii. Charges and volumes are Bader's, and are null where the program warned of unstable basins at or beside the guest, and for Be, whose charges proved erratic. Moments are Hirshfeld's, and in a host that is otherwise no magnet a small one on the cell alone may be an artefact. atoms_near lists those within 3.6 Å of the guest, by their x, y and z from it in Å. band is at the one k-point, and gives each image's distance of the guest from its start in Å, and its energy in eV. Of the other bands, an unfinished one was usually stopped as too high, so its top is no saddle, and one to no well ends under 0.05 eV below its top. band's_warnings are the program's own codes. estimated_change_at_a_relaxed_volume_eV comes from the pressures and the bulk modulus, and isn't included in any value.", "lab_check": "This missed its check. It rests on three loose measurements of Cu's activation energy, with a mark of 25% on average. The last probably includes the energy of solution, and our mean top over the element is 58% under it. We found no value that we could use for amorphous Ta–N, Ta–Si–N, Ti–Si–N, W–N or a carbide. In 32 scored cases in metallic glasses the same barrier was on average 53% off, and too low in all. So these single hops' barriers and rates shouldn't be taken for those of long-range diffusion. No solution energy was checked.", "known_errors": "Sites differ, so in nitrides and carbides a case's mean solution energy has a standard error of about 0.24 eV (34% of its typical size), and its mean barrier one of 0.23 eV (18%). In other hosts those are 0.16 eV (26%) and 0.18 eV (16%). A missed path leaves a barrier too high, and a missed site leaves a solution energy too high and usually its barrier too low. A settling of the glass that no run exposed counts as binding, and leaves a solution energy too low. The later rounds of the search lowered the first round's top by over 0.1 eV in 161 of 791 voids. In 5% of hops the motion across the top is chiefly the host's, so the barrier of the guest's own step may differ. In 15 cases, a search twice as hard from another seed moved 90 solution energies by a mean of 0.24 eV (31% of their mean size): 22 down and 14 up by over 0.1 eV, and at worst by 2.0. It moved 88 barriers by a mean of 0.29 eV (22% of their mean size): 22 down and 24 up by over 0.1 eV, and at worst by 2.5. It moved those 15 cases' mean barriers by a mean of 0.16 eV (12% of their mean size). Going from the one k-point to the mesh moved 1309 barriers of voids and vacancies by a mean of 0.05 eV (5% of their mean size), and a 3×3×3 mesh then moved 16 voids' barriers by a mean of 0.02 eV (1% of their mean size). VASP's r²SCAN, on the same structures, differed from 23 barriers by a mean of 0.005 eV (0.5% of their mean size). The test of a top's order left 13 voids' barriers unchanged, 12 of them in metallic glasses. Three more, in trial cells of nitrides, gave no comparison, as the repeat found a lower start. No larger cell was tried.", "the_host": {"cells": "3 periodic cells with no surface, chosen from four or five for a low energy and no strong Bragg peak, though so small a cell can be partly ordered or demixed. Learned potentials quenched them from the melt (NEP89, under 1 GPa, at about 200 and 500 K/ps; PET-MAD-S 1.6 at about 300 K/ps), with springs to keep hot anions from pairing. The learned PET-MAD-S 1.6 annealed each briefly and kept whichever of 360 or more local disturbances, swaps of unlike atoms among them, lowered it, and r²SCAN relaxed it to about zero stress. Such a glass can still settle further, and a deposited film can be more porous, less pure or crystalline.", "atoms_in_a_cell": {"N": 56, "W": 56}, "in_r²SCAN_without_spin": {"density_g_cm3": 14.01, "one_cell's_rough_bulk_modulus_GPa": 280, "states_at_the_Fermi_level_per_eV_and_atom": 0.3, "mean_Bader_charges_e": {"N": -1.47, "W": 1.47}}}, "over_the_voids": {"solution_energy_eV": {"count": 6, "mean": {"r²SCAN": -1.48, "PBEsol": -1.91, "RPBE": -1.2}, "r²SCAN's_range": [-2.35, -0.6], "r²SCAN's_standard_error": 0.29, "methods'_agreement_beyond_0.05_eV": {"on_each_member's_sign": {"agree": 6, "disagree": 0}, "on_each_pair's_order": {"agree": 12, "disagree": 2, "too_close_to_tell": 1}}}, "barrier_eV": {"count": 6, "mean": {"r²SCAN": 1.58, "PBEsol": 1.71, "RPBE": 1.5}, "r²SCAN's_range": [0.47, 2.72], "r²SCAN's_standard_error": 0.32, "methods'_agreement_beyond_0.05_eV": {"on_each_member's_sign": {"agree": 6, "disagree": 0}, "on_each_pair's_order": {"agree": 14, "disagree": 0, "too_close_to_tell": 1}}}, "top_over_the_element_eV": {"count": 6, "mean": {"r²SCAN": 0.1, "PBEsol": -0.19, "RPBE": 0.3}, "r²SCAN's_range": [-1.7, 1.06], "r²SCAN's_standard_error": 0.52, "methods'_agreement_beyond_0.05_eV": {"on_each_member's_sign": {"agree": 6, "disagree": 0}, "on_each_pair's_order": {"agree": 13, "disagree": 0, "too_close_to_tell": 2}}}}, "voids": [{"cell": 1, "solution_energy_eV": {"r²SCAN": -1.0, "PBEsol": -1.48, "RPBE": -0.7}, "barrier_eV": {"r²SCAN": 2.02, "PBEsol": 2.06, "RPBE": 2.18}, "top_over_the_element_eV": {"r²SCAN": 1.02, "PBEsol": 0.58, "RPBE": 1.49}, "end_over_start_eV": {"r²SCAN": 1.06, "PBEsol": 1.17, "RPBE": 1.23}, "log10_of_the_hop's_rate_per_s": {"100 °C": {"r²SCAN": -14.3, "PBEsol": -14.9, "RPBE": -16.6, "spread": 2.3}, "400 °C": {"r²SCAN": -1.9, "PBEsol": -2.3, "RPBE": -3.2, "spread": 1.3}}, "in_r²SCAN": {"start's_distance_from_the_void_Å": 0.3, "at_the_start": {"neighbours": {"N": {"count": 5, "shortest_Å": 2.07, "mean_Å": 2.12}, "W": {"count": 9, "shortest_Å": 2.84, "mean_Å": 3.01}}, "charge_e": 1.92, "volume_Å³": 11.6, "moment_μB": 0.0}, "host_atoms_displaced_over_1_Å_at_the_start": {}, "rise_in_the_cell's_pressure_on_insertion_GPa": 1.17, "estimated_change_at_a_relaxed_volume_eV": {"solution_energy": -0.02, "barrier": 0.02}, "at_the_top": {"neighbours": {"N": {"count": 5, "shortest_Å": 2.0, "mean_Å": 2.22}, "W": {"count": 8, "shortest_Å": 2.63, "mean_Å": 3.16}}, "charge_e": 1.87, "volume_Å³": 13.4, "moment_μB": 0.0}, "moving_most_across_the_top": "the guest", "at_the_end": {"neighbours": {"N": {"count": 4, "shortest_Å": 2.04, "mean_Å": 2.07}, "W": {"count": 8, "shortest_Å": 2.76, "mean_Å": 3.07}}, "charge_e": 1.84, "volume_Å³": 13.1, "moment_μB": 0.0}, "jump_Å": 2.64, "neighbours_left_behind": 10, "other_atoms_that_moved_over_1_Å": [], "band": [[0.0, 0.0], [0.0, 0.02], [0.1, 0.34], [0.8, 0.65], [1.1, 0.68], [1.5, 1.31], [2.2, 1.91], [2.6, 1.18], [2.6, 0.93]], "other_bands'_tops_eV": ["1.91", "2.25 (unfinished)", "2.30 (unfinished)", "2.33 (unfinished)", "2.34 (unfinished)"], "moved_with_spin": false, "rise_in_the_cell's_pressure_from_start_to_top_GPa": -0.88}}, {"cell": 1, "solution_energy_eV": {"r²SCAN": -0.6, "PBEsol": -1.04, "RPBE": -0.5}, "barrier_eV": {"PBEsol": 1.47, "RPBE": 1.41}, "top_over_the_element_eV": {"PBEsol": 0.43, "RPBE": 0.91}, "end_over_start_eV": {"PBEsol": -1.36}, "log10_of_the_hop's_rate_per_s": {"100 °C": {"r²SCAN": -6.5, "PBEsol": -6.9, "RPBE": -6.2, "spread": 0.7}, "400 °C": {"r²SCAN": 2.4, "PBEsol": 2.1, "RPBE": 2.6, "spread": 0.5}}, "in_r²SCAN": {"start's_distance_from_the_void_Å": 1.2, "at_the_start": {"neighbours": {"N": {"count": 5, "shortest_Å": 1.99, "mean_Å": 2.08}, "W": {"count": 9, "shortest_Å": 2.68, "mean_Å": 3.14}}, "charge_e": 2.07, "volume_Å³": 11.1, "moment_μB": 0.0, "atoms_near": "N -0.08 0.79 -1.82; N -0.57 -1.95 -0.02; N -1.98 0.64 0.20; N 0.60 1.97 0.44; N 1.58 -0.46 1.41; W 1.47 -2.24 0.16; W -0.99 2.42 -0.87; W 2.15 0.07 -1.87; W 2.57 1.16 0.64; W -2.50 -1.44 -0.25; W 0.60 -0.78 3.11; N -2.58 -0.53 -2.16; N -0.67 -2.17 2.57; W -0.24 2.84 2.03; N 2.62 1.99 -1.30; N 0.45 1.24 3.29"}, "host_atoms_displaced_over_1_Å_at_the_start": {"N": 1, "W": 1}, "rise_in_the_cell's_pressure_on_insertion_GPa": 2.32, "estimated_change_at_a_relaxed_volume_eV": {"solution_energy": -0.07, "barrier": 0.02}, "at_the_top": {"neighbours": {"N": {"count": 4, "shortest_Å": 1.96, "mean_Å": 2.07}, "W": {"count": 7, "shortest_Å": 2.63, "mean_Å": 2.98}}, "charge_e": 2.0, "volume_Å³": 12.0, "moment_μB": 0.0}, "moving_most_across_the_top": "the guest", "at_the_end": {"neighbours": {"N": {"count": 6, "shortest_Å": 2.04, "mean_Å": 2.2}, "W": {"count": 9, "shortest_Å": 2.8, "mean_Å": 3.15}}, "charge_e": 2.16, "volume_Å³": 10.7, "moment_μB": 0.0}, "jump_Å": 2.42, "neighbours_left_behind": 7, "other_atoms_that_moved_over_1_Å": [], "band": [[0.0, 0.0], [0.2, 0.57], [0.7, 1.21], [1.3, 1.48], [1.8, 0.66], [2.2, -1.07], [2.3, -0.96], [2.4, -0.83], [2.4, -0.89], [2.4, -0.98], [2.4, -1.2]], "other_bands'_tops_eV": ["1.48", "1.48", "1.74", "3.69 (unfinished)", "2.56 (unfinished)"], "moved_with_spin": false, "rise_in_the_cell's_pressure_from_start_to_top_GPa": -0.33}}, {"cell": 2, "took_the_site_of_a_host_atom": "W", "solution_energy_eV": {"r²SCAN": -2.17, "PBEsol": -2.58, "RPBE": -1.88}, "barrier_eV": {"r²SCAN": 0.47, "PBEsol": 0.65, "RPBE": 0.54}, "top_over_the_element_eV": {"r²SCAN": -1.7, "PBEsol": -1.92, "RPBE": -1.34}, "end_over_start_eV": {"r²SCAN": 0.3, "PBEsol": 0.38, "RPBE": 0.19}, "log10_of_the_hop's_rate_per_s": {"100 °C": {"r²SCAN": 6.5, "PBEsol": 4.0, "RPBE": 5.6, "spread": 2.5}, "400 °C": {"r²SCAN": 9.6, "PBEsol": 8.2, "RPBE": 9.1, "spread": 1.4}}, "in_r²SCAN": {"start's_distance_from_the_void_Å": 2.5, "at_the_start": {"neighbours": {"N": {"count": 5, "shortest_Å": 1.88, "mean_Å": 2.11}, "W": {"count": 9, "shortest_Å": 2.98, "mean_Å": 3.39}}, "charge_e": 2.48, "volume_Å³": 11.2, "moment_μB": 0.0, "atoms_near": "N 0.44 -1.27 -1.31; N -1.86 0.02 -0.66; N -0.57 -1.00 1.64; N 1.52 1.27 -0.43; N -0.58 2.54 -0.55; N 2.09 0.33 2.09; W -1.65 1.49 -1.98; N -0.30 1.72 2.43; W 0.43 0.03 3.27; W 2.30 2.13 1.07; W 1.01 2.50 -2.03; W -0.69 -1.17 -3.10; N 1.93 -2.55 1.10; W 1.31 -2.98 -0.93; N -0.21 0.99 -3.33; W -3.39 0.67 0.55; W 0.09 -2.76 2.25"}, "host_atoms_displaced_over_1_Å_at_the_start": {"N": 6, "W": 6}, "rise_in_the_cell's_pressure_on_insertion_GPa": 0.08, "estimated_change_at_a_relaxed_volume_eV": {"solution_energy": 0.0, "barrier": -0.01}, "at_the_top": {"neighbours": {"N": {"count": 7, "shortest_Å": 1.9, "mean_Å": 2.25}, "W": {"count": 10, "shortest_Å": 2.88, "mean_Å": 3.37}}, "charge_e": 2.49, "volume_Å³": 10.4, "moment_μB": 0.0, "atoms_near": "N -0.16 1.80 -0.58; N -1.48 -0.79 -1.02; N 1.00 -0.91 -1.62; N 0.28 0.78 1.97; N 0.19 -2.04 0.97; N 2.52 0.02 0.72; N -2.24 -0.46 1.53; W -0.63 -2.64 -0.97; W 0.56 2.71 1.08; W 1.52 -0.86 2.42; W 2.90 -1.02 -0.97; W -1.58 -2.19 2.18; W -1.35 0.47 3.22; W 1.74 0.31 -3.08"}, "moving_most_across_the_top": "the guest", "at_the_end": {"neighbours": {"N": {"count": 6, "shortest_Å": 1.9, "mean_Å": 2.14}, "W": {"count": 10, "shortest_Å": 2.91, "mean_Å": 3.32}}, "charge_e": 2.37, "volume_Å³": 10.6, "moment_μB": 0.0}, "jump_Å": 2.14, "neighbours_left_behind": 6, "other_atoms_that_moved_over_1_Å": [], "band": [[0.0, 0.0], [0.5, 0.1], [0.8, 0.27], [1.3, 0.31], [1.4, 0.04], [1.9], [2.1, 0.32], [2.1, 0.42]], "band's_warnings": ["neb_end_point"], "other_bands'_tops_eV": ["0.60", "1.71", "1.51 (unfinished)", "1.73 (unfinished)"], "moved_with_spin": false, "rise_in_the_cell's_pressure_from_start_to_top_GPa": 0.46}}, {"cell": 2, "solution_energy_eV": {"r²SCAN": -1.66, "PBEsol": -2.48, "RPBE": -1.38}, "barrier_eV": {"r²SCAN": 2.72, "PBEsol": 3.03, "RPBE": 2.37}, "top_over_the_element_eV": {"r²SCAN": 1.06, "PBEsol": 0.55, "RPBE": 0.99}, "end_over_start_eV": {"r²SCAN": 2.59, "PBEsol": 3.08, "RPBE": 2.3}, "log10_of_the_hop's_rate_per_s": {"100 °C": {"r²SCAN": -23.8, "PBEsol": -28.1, "RPBE": -19.1, "spread": 9.0}, "400 °C": {"r²SCAN": -7.2, "PBEsol": -9.6, "RPBE": -4.6, "spread": 5.0}}, "in_r²SCAN": {"start's_distance_from_the_void_Å": 1.8, "at_the_start": {"neighbours": {"N": {"count": 5, "shortest_Å": 1.97, "mean_Å": 2.12}, "W": {"count": 7, "shortest_Å": 2.8, "mean_Å": 3.22}}, "charge_e": 2.21, "volume_Å³": 12.5, "moment_μB": 0.0, "atoms_near": "N -0.82 1.14 1.38; N -0.89 -0.11 -1.82; N 1.98 0.25 0.45; N 0.08 -2.16 0.06; N 0.33 2.35 -0.26; W 1.20 1.95 1.62; W 1.93 -1.81 1.06; W -0.82 -2.29 -1.92; N 1.07 0.50 3.01; W -1.51 2.88 0.48; N 2.09 -0.54 -2.58; W 0.36 0.07 -3.34; W -2.61 0.93 2.03; N -2.62 -2.21 -0.83"}, "host_atoms_displaced_over_1_Å_at_the_start": {"N": 1, "W": 2}, "rise_in_the_cell's_pressure_on_insertion_GPa": 0.12, "estimated_change_at_a_relaxed_volume_eV": {"solution_energy": 0.0, "barrier": -0.15}, "at_the_top": {"neighbours": {"N": {"count": 5, "shortest_Å": 2.07, "mean_Å": 2.25}, "W": {"count": 11, "shortest_Å": 2.65, "mean_Å": 3.16}}, "charge_e": 1.76, "volume_Å³": 12.4, "moment_μB": 0.0, "atoms_near": "N 1.93 0.72 0.17; N -0.16 1.40 -1.54; N -2.09 -0.64 0.02; N -1.22 1.71 0.88; N 0.61 0.37 2.52; W 2.07 -1.41 0.88; W -2.07 1.36 -1.05; W -1.96 0.15 1.97; W -1.39 -2.47 0.94; W 1.71 2.16 -1.46; W 0.28 -2.99 -0.92; W -2.13 -1.80 -1.75; N 0.66 -2.01 -2.72; W -0.11 -1.51 3.10; W 2.41 1.58 1.97; W 2.46 -1.28 -2.19"}, "moving_most_across_the_top": "the guest", "at_the_end": {"neighbours": {"N": {"count": 5, "shortest_Å": 2.06, "mean_Å": 2.22}, "W": {"count": 11, "shortest_Å": 2.62, "mean_Å": 3.18}}, "charge_e": 1.78, "volume_Å³": 12.4, "moment_μB": 0.0}, "jump_Å": 3.13, "neighbours_left_behind": 7, "other_atoms_that_moved_over_1_Å": ["W 1.0"], "band": [[0.0, 0.0], [0.4, 0.32], [1.2, 1.05], [1.4, 1.21], [1.4, 1.45], [1.9, 1.71], [2.1, 2.17], [2.6, 2.58], [3.0, 2.62], [3.2, 2.59], [3.1, 2.42]], "other_bands'_tops_eV": ["2.63", "2.99", "3.19", "2.93 (unfinished)"], "moved_with_spin": false, "rise_in_the_cell's_pressure_from_start_to_top_GPa": 2.89}}, {"cell": 3, "solution_energy_eV": {"r²SCAN": -1.08, "PBEsol": -1.35, "RPBE": -0.73}, "barrier_eV": {"r²SCAN": 1.82, "PBEsol": 1.64, "RPBE": 1.62}, "top_over_the_element_eV": {"r²SCAN": 0.73, "PBEsol": 0.3, "RPBE": 0.89}, "end_over_start_eV": {"r²SCAN": 1.03, "PBEsol": 1.09, "RPBE": 1.06}, "log10_of_the_hop's_rate_per_s": {"100 °C": {"r²SCAN": -11.6, "PBEsol": -9.3, "RPBE": -8.9, "spread": 2.7}, "400 °C": {"r²SCAN": -0.5, "PBEsol": 0.9, "RPBE": 1.0, "spread": 1.5}}, "in_r²SCAN": {"start's_distance_from_the_void_Å": 1.5, "at_the_start": {"neighbours": {"N": {"count": 5, "shortest_Å": 1.98, "mean_Å": 2.21}, "W": {"count": 9, "shortest_Å": 2.75, "mean_Å": 3.08}}, "charge_e": 1.88, "volume_Å³": 11.8, "moment_μB": 0.0, "atoms_near": "N -0.76 1.11 -1.44; N -0.96 0.58 1.74; N 1.87 -0.70 -0.61; N -0.62 -1.82 1.06; N -2.57 -0.58 -0.55; W 0.57 1.77 2.02; W -1.30 -2.29 -0.80; W 2.71 0.27 1.02; W 0.00 -0.95 2.84; W -0.85 2.88 -0.39; W 1.07 -1.78 -2.26; N -0.87 -1.34 -2.67; W -2.86 0.74 1.04; N 2.31 2.34 0.82; N 1.06 3.16 -1.04; N 1.47 0.26 -3.16; W -2.86 1.14 -1.69; W -0.68 0.63 -3.42"}, "host_atoms_displaced_over_1_Å_at_the_start": {}, "rise_in_the_cell's_pressure_on_insertion_GPa": 1.41, "estimated_change_at_a_relaxed_volume_eV": {"solution_energy": -0.03, "barrier": 0.01}, "at_the_top": {"neighbours": {"N": {"count": 5, "shortest_Å": 1.98, "mean_Å": 2.32}, "W": {"count": 10, "shortest_Å": 2.7, "mean_Å": 3.26}}, "charge_e": 1.92, "volume_Å³": 12.5, "moment_μB": 0.0, "atoms_near": "N -1.24 1.31 0.82; N -1.16 -1.52 0.55; N 1.57 -0.03 -1.37; W 2.54 0.91 0.23; N 1.38 -2.36 0.14; W -1.78 -1.63 -1.41; N -1.21 1.62 -1.95; W 0.40 2.61 1.19; N 0.77 -0.57 2.76; W 0.60 -1.14 -2.96; W 2.15 -1.58 1.81; W -0.86 0.90 3.08; N -3.16 -0.06 -1.30; W -0.46 -3.42 0.79; N -2.24 -0.44 2.72; N 2.08 2.88 -0.03; W -3.29 1.29 0.37; W 3.04 -1.61 -0.97"}, "moving_most_across_the_top": "the guest", "at_the_end": {"neighbours": {"N": {"count": 6, "shortest_Å": 2.04, "mean_Å": 2.26}, "W": {"count": 10, "shortest_Å": 2.75, "mean_Å": 3.22}}, "charge_e": 2.07, "volume_Å³": 11.8, "moment_μB": 0.0}, "jump_Å": 2.28, "neighbours_left_behind": 6, "other_atoms_that_moved_over_1_Å": ["W 1.9", "W 1.7", "N 1.4"], "band": [[0.0, 0.0], [0.1, 0.38], [0.2, 1.41], [0.4, 1.2], [0.4, 0.63], [0.3, 0.97], [1.1, 1.89], [1.7, 1.0], [1.7, 1.14], [2.0, 1.36], [2.3, 1.09]], "band's_warnings": ["neb_end_point"], "other_bands'_tops_eV": ["1.89", "2.13 (unfinished)", "4.55 (unfinished)", "5.09 (unfinished)"], "moved_with_spin": false, "rise_in_the_cell's_pressure_from_start_to_top_GPa": -0.25}}, {"cell": 3, "solution_energy_eV": {"r²SCAN": -2.35, "PBEsol": -2.51, "RPBE": -2.02}, "barrier_eV": {"r²SCAN": 1.0, "PBEsol": 1.42, "RPBE": 0.87}, "top_over_the_element_eV": {"r²SCAN": -1.35, "PBEsol": -1.08, "RPBE": -1.15}, "end_over_start_eV": {"r²SCAN": 0.82, "PBEsol": 1.42, "RPBE": 0.8}, "log10_of_the_hop's_rate_per_s": {"100 °C": {"r²SCAN": -0.6, "PBEsol": -6.3, "RPBE": 1.2, "spread": 7.5}, "400 °C": {"r²SCAN": 5.6, "PBEsol": 2.5, "RPBE": 6.7, "spread": 4.2}}, "in_r²SCAN": {"start's_distance_from_the_void_Å": 0.3, "at_the_start": {"neighbours": {"N": {"count": 4, "shortest_Å": 2.0, "mean_Å": 2.13}, "W": {"count": 12, "shortest_Å": 2.82, "mean_Å": 3.24}}, "charge_e": 1.7, "volume_Å³": 12.9, "moment_μB": 0.0}, "host_atoms_displaced_over_1_Å_at_the_start": {"N": 5, "W": 1}, "rise_in_the_cell's_pressure_on_insertion_GPa": 2.22, "estimated_change_at_a_relaxed_volume_eV": {"solution_energy": -0.07, "barrier": -0.34}, "at_the_top": {"neighbours": {"N": {"count": 5, "shortest_Å": 1.99, "mean_Å": 2.21}, "W": {"count": 9, "shortest_Å": 2.84, "mean_Å": 3.14}}, "charge_e": 1.86, "volume_Å³": 12.7, "moment_μB": 0.0}, "moving_most_across_the_top": "the guest", "at_the_end": {"neighbours": {"N": {"count": 4, "shortest_Å": 2.01, "mean_Å": 2.09}, "W": {"count": 9, "shortest_Å": 2.68, "mean_Å": 3.11}}, "charge_e": 1.88, "volume_Å³": 12.1, "moment_μB": 0.0}, "jump_Å": 2.12, "neighbours_left_behind": 9, "other_atoms_that_moved_over_1_Å": ["N 1.9", "N 1.3"], "band": [[0.0, 0.0], [0.1, 0.06], [0.8, 0.28], [0.9, 0.63], [0.9, 0.48], [0.7, -0.04], [0.7, 0.16], [1.0, 0.45], [1.6], [2.1, 0.7], [2.1, 0.66]], "band's_warnings": ["neb_end_point"], "other_bands'_tops_eV": ["0.79", "2.58 (unfinished)", "4.26 (unfinished)"], "moved_with_spin": false, "rise_in_the_cell's_pressure_from_start_to_top_GPa": 3.06}}], "run_times": ["a search for paths on the learned potential PET-MAD-S 1.6 (113 atoms): 6,238 s on 16 vCPUs (AMD EPYC).", "r²SCAN relaxations and elastic bands in our DFT code, for a guest in a void, 14 runs (113 atoms): 33 to 125 s each on one H200.", "searches for saddles and their ends with a learned potential, and not DFT, 10 runs (113 atoms): 69 to 135 s each on one shared H100.", "searches for lower electronic states, and single points in r²SCAN, PBEsol and RPBE, in our DFT code, 5 runs (112 to 113 atoms): 30 to 94 s each on one H200.", "r²SCAN relaxations and elastic bands in our DFT code, for a guest in a void, 8 runs (113 atoms): 20 to 128 s each on one H100.", "a search for paths on the learned potential PET-MAD-S 1.6, 4 runs (113 atoms): 1,229 to 2,936 s each on 4 vCPUs (AMD EPYC, AMD EPYC 9755, Intel Xeon).", "searches for lower electronic states, and single points in r²SCAN, PBEsol and RPBE, in our DFT code, 4 runs (112 to 113 atoms): 30 to 88 s each on one H100.", "r²SCAN relaxation of an element's crystal in our DFT code (1 atoms): 11 s on 8 vCPUs (AMD EPYC).", "PBEsol relaxation of an element's crystal in our DFT code (1 atoms): 8 s on 8 vCPUs (AMD EPYC).", "RPBE relaxation of an element's crystal in our DFT code (1 atoms): 9 s on 8 vCPUs (AMD EPYC)."]}